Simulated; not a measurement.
{"formula": "FePt6Cu2", "space_group": "P4_2/mnm", "property": "magnetic ground state among collinear orders", "method": {"name": "r²SCAN", "program": "dft", "known_error": "On metals of V to Ni other than oxides and halides in our tests, it told rightly whether a magnet has a net moment or is an antiferromagnet in 82 of 96, made strong magnets' net moments 14% too large on average, and gave moments to 13 of 22 that have no magnetic order. Its competing phases and elements may have used any of our builds. Put on one zero, their energies agreed within 0.13 meV per atom in nine of ten, but about one magnetic run in fifty ended in another state."}, "notes": ["The moments are spins alone, and a site's is that within a sphere whose radius is about 0.4 of its atom's shortest bond.", "A label such as Pt1 counts that element's sites, in the structure's order.", "The values with spin–orbit coupling rest on a further run, with no atom moved and the spins started along c. All the others leave it out.", "Moments that are too large can reverse the polarisation's sign, as they do in iron.", "r²SCAN puts the magnetic metals Cr, Fe and Co too low in energy beside many of their compounds, so one that has been made can seem unstable, most of all where that element is among its competing phases.", "In our tests r²SCAN made most magnetic metals' net moments too large, a few by over half. A weak moment can be several times too large, and even a large one may not be real."], "caution": "Some of these results are doubtful; see the notes after them.", "structure": {"cell": {"a": 8.115, "c": 3.886}, "sites": [["Fe", "2a", 0, 0, 0], ["Pt", "4f", 0.348, 0.348, 0], ["Pt", "8i", 0.0055, 0.3252, 0], ["Cu", "4g", 0.3251, 0.6749, 0]], "relaxed_in": "r²SCAN", "starting_structure": "a calculated one from the Alexandria database"}, "values": {"magnetic_order": "ferromagnetic", "kind_of_order_is_decided_in_this_method": true, "net_moment_μB_per_formula_unit": 4.76, "magnetisation_T": 0.43, "site_moments_μB": {"Fe": 3.53, "Pt1": 0.24, "Pt2": 0.19, "Cu": 0.05}, "spin_polarisation_at_fermi_level_percent": -15, "with_spin_orbit": {"sizes_of_spin_moments_μB": {"Fe": 3.49, "Pt": 0.2}, "net_spin_moment_μB_per_formula_unit": 4.66}, "without_it_on_the_same_k_points": {"sizes_of_spin_moments_μB": {"Fe": 3.52, "Pt": 0.21}, "net_spin_moment_μB_per_formula_unit": 4.74}, "list_of_orders": [{"order": "parallel spins", "energy_meV_per_magnetic_atom": 0}, {"order": "spins opposed in none of the Fe–Fe pairs at 3.89 Å and 1/4 at 6.06 Å", "energy_meV_per_magnetic_atom": 7.1}, {"order": "spins opposed in none of the Fe–Fe pairs at 3.89 Å and half at 6.06 Å", "energy_meV_per_magnetic_atom": 23}, {"order": "spins opposed in none of the Fe–Fe pairs at 3.89 Å and all at 6.06 Å", "energy_meV_per_magnetic_atom": 42}, {"order": "spins opposed in all of the Fe–Fe pairs at 3.89 Å and half at 6.06 Å", "energy_meV_per_magnetic_atom": 79}]}, "ground_state": {"method": "r²SCAN", "program": "dft", "energy_above_hull_meV_per_atom": 12}, "notes_on_the_results": {"notes": ["By their coarse meshes of k-points, the list's energies can be several meV off.", "The polarisation is averaged over about 0.1 eV, and is negative since it favours the minority spin.", "This is the lowest state found from six collinear starts. The list's distances and energies, per Fe, are from rougher runs with fewer k-points, on the structure relaxed from parallel spins. With the full k-points, and relaxed only where that promised a gain, the best other state lies 6.1 meV per Fe higher. The best other state turns over less often than the simplest orders do, as with two layers up and two down, or unevenly, as with one spin in four. Against parallel spins, the lowest of the simplest lies at +23 meV per Fe with the full k-points. The list leaves out the state without moments, which lies at +2063."]}}